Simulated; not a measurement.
{"formula": "Ni2Si", "space_group": "P6_3/mmc", "property": "surface energy and work function", "of": {"face": "(1 1 -2 0)", "termination": "Ni2Si, with Ni2Si at 1.94 Å beneath it as cut"}, "method": {"name": "r²SCAN on a slab", "program": "dft", "known_error": "In our r²SCAN tests, work functions were 0.2 eV too low on average and up to 0.7 (37 faces of 16 crystals), and five elements' mean surface energies within 21% of measurement; compounds' are untested."}, "notes": ["The slab has no spin, so any moment that Ni would take up at the face is left out.", "The surface stress is rough: in our test on one face of a metal, it went from 0.8 to 1.9 N/m with the mesh and the thickness.", "The cut breaks 36.3 Ni–Si (2.23 to 2.55 Å) and 24.2 Ni–Ni (2.55 Å) bonds per nm², for the two new faces together.", "The slab is bare and stoichiometric. A learned potential (PET-OMat) chose its cut and starting positions, from which r²SCAN relaxed it, with its middle held. A reconstruction may have been missed, and no other thickness was tried.", "The remaining notes are on the crystal's structure and ground state.", "A real form can lie above another if it is made at high pressure or temperature. DFT can also misrank two forms, as r²SCAN puts rutile above anatase, and hcp Co above bcc."], "caution": "Some of these results are doubtful; see the notes after them.", "structure": {"cell": {"a": 3.87, "c": 4.926}, "sites": [["Ni", "2a", 0, 0, 0], ["Ni", "2c", "1/3", "2/3", 0.25], ["Si", "2d", "1/3", "2/3", 0.75]], "relaxed_in": "r²SCAN", "starting_structure": "a calculated one from the Materials Project", "slab": {"atoms": 36, "thickness_A": 11.6, "surface_cell": {"a": 4.93, "b": 6.7, "gamma": 90.0}}}, "values": {"surface_energy_J_per_m2": 1.83, "work_function_eV": 5.09, "tensile_surface_stress_averaged_over_directions_N_per_m": 5.1, "outer_atoms_move_out_from_slab_middle_A": {"Ni": {"least": -0.15, "greatest": 0.12}, "Si": 0.07}}, "measured": ["Measured on Ni2Si (Pnma): work function 4.9 eV.", "Measured on Ni2Si (Pnma): work function 4.94 eV.", "Measured on Ni2Si (Pnma): work function 4.79 eV (polycrystal)."], "ground_state": {"method": "r²SCAN", "program": "dft", "energy_above_hull_meV_per_atom": 50, "magnetic_order": "none"}, "notes_on_the_results": {"notes": ["Relaxed in a learned potential, the crystal itself gains a little by distorting, which may have lowered this surface energy by up to 0.12 J/m².", "The remaining notes are on the crystal's structure and ground state.", "The crystal lies 50 meV per atom above another structure of this formula, a measured one (COD 2310985) in space group Pnma."]}, "run_times": {"this_property": ["The learned potential PET-OMat, screening and relaxations of candidate slabs, 3 runs (at most 112 atoms): from 48 s (1 face) to 5.4 min (13 faces) on 16 vCPUs (AMD EPYC), summing to 7.2 min.", "r²SCAN relaxation in a fixed cell, 5 runs (cell with vacuum): from 47 s (18 atoms, 100 k-points, 5 steps) to 5.5 min (60 atoms, 40 k-points, 4 steps) on 16 vCPUs (AMD EPYC), summing to 16 min.", "r²SCAN single point, 6 runs: from 24 s (12 atoms, 1,764 k-points) to 2.6 min (60 atoms, 77 k-points, cell with vacuum) on 16 vCPUs (AMD EPYC), summing to 6.5 min.", "r²SCAN single point, 4 runs: from 17 s (6 atoms, 14×14×14 k-mesh) to 73 s (6 atoms, 3,366 k-points) on 4 vCPUs (AMD EPYC), summing to 3.5 min.", "Together these used 8.1 vCPU-hours.", "These runs were for 5 cuts of its faces together."]}}